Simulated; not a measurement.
{"formula": "Tb2OSeF2", "space_group": "P6_3/m", "property": "infrared spectrum", "method": {"name": "r²SCAN, from the harmonic vibrations at Γ and the Born charges", "program": "our DFT code", "known_error": "In our tests of r²SCAN on 200 measured infrared and Raman lines of 41 crystals, half of the frequencies were within 1.6% and nine in ten within 7%, soft ones worst, but no intensity was compared with a measurement; none of those tests used our PAW files with 4f in the core."}, "notes": ["By symmetry, the optical modes are 12Ag + 6E1g + 12E2g, seen in Raman spectra alone; 5Au + 11E1u, seen in infrared spectra alone; and 6Bg + 12Bu + 6E2u, seen in neither.", "Only a few kinds of bond are examined in naming a mode's motion, so it may also stretch others.", "The lines are at their harmonic, transverse frequencies. Stability away from Γ wasn't calculated. Intensities are areas, averaged over directions and for a mole of the formula as it's written. A relative one has the largest as 100, and is null where symmetry forbids the line. Brackets give the direction of the field that is absorbed. Only the main shares of the kinetic energy are given.", "The remaining notes are on the crystal's structure and ground state.", "Tb is calculated as trivalent, with its 4f electrons held in the core, so their moment and levels are left out. Its PAW file is pslibrary's, regenerated with an added f projector that was set by agreement with VASP.", "Tb's filled 4f level can really lie above the anions' bands, and narrow the gap greatly.", "The gap in r²SCAN is usually too narrow, unless a real 4f level lies inside it."], "caution": "Some of these results are doubtful; see the notes after them.", "values": {"infrared_active_lines": 16, "strongest_line_cm-1": 450, "its_intensity_km_per_mol": 677, "total_intensity_km_per_mol": 2906, "highest_polar_longitudinal_frequency_cm-1": 534, "lines": [{"frequency_cm-1": 58, "symmetry": "Bu", "relative_intensity": null, "raman_active": false, "kinetic_energy": "Tb 84%"}, {"frequency_cm-1": 62, "symmetry": "E2u", "relative_intensity": null, "raman_active": false, "kinetic_energy": "Tb 79%"}, {"frequency_cm-1": 71, "symmetry": "E1g", "relative_intensity": null, "raman_active": true, "kinetic_energy": "Tb 77%"}, {"frequency_cm-1": 72, "symmetry": "E2g", "relative_intensity": null, "raman_active": true, "kinetic_energy": "Tb 70%, Se 21%"}, {"frequency_cm-1": 75, "symmetry": "E1u (⊥ c)", "relative_intensity": 0, "raman_active": false, "kinetic_energy": "Tb 82%"}, {"frequency_cm-1": 75, "symmetry": "Ag", "relative_intensity": null, "raman_active": true, "kinetic_energy": "Tb 88%"}, {"frequency_cm-1": 89, "symmetry": "Au (∥ c)", "relative_intensity": 0, "raman_active": false, "kinetic_energy": "Tb 87%"}, {"frequency_cm-1": 90, "symmetry": "Bu", "relative_intensity": null, "raman_active": false, "kinetic_energy": "Tb 94%"}, {"frequency_cm-1": 101, "symmetry": "Bg", "relative_intensity": null, "raman_active": false, "kinetic_energy": "Tb 64%, Se 35%"}, {"frequency_cm-1": 104, "symmetry": "Bg", "relative_intensity": null, "raman_active": false, "kinetic_energy": "Tb 92%"}, {"frequency_cm-1": 104, "symmetry": "E2u", "relative_intensity": null, "raman_active": false, "kinetic_energy": "Tb 95%"}, {"frequency_cm-1": 108, "symmetry": "E2g", "relative_intensity": null, "raman_active": true, "kinetic_energy": "Tb 80%, Se 16%"}, {"frequency_cm-1": 108, "symmetry": "Ag", "relative_intensity": null, "raman_active": true, "kinetic_energy": "Tb 68%, F 16%, Se 16%"}, {"frequency_cm-1": 110, "symmetry": "E1g", "relative_intensity": null, "raman_active": true, "kinetic_energy": "Tb 71%, Se 28%"}, {"frequency_cm-1": 118, "symmetry": "Ag", "relative_intensity": null, "raman_active": true, "kinetic_energy": "Tb 81%, Se 17%"}, {"frequency_cm-1": 119, "symmetry": "E1u (⊥ c)", "relative_intensity": 5, "raman_active": false, "kinetic_energy": "Tb 71%, Se 24%"}, {"frequency_cm-1": 122, "symmetry": "E2u", "relative_intensity": null, "raman_active": false, "kinetic_energy": "Se 82%, Tb 17%"}, {"frequency_cm-1": 125, "symmetry": "Bu", "relative_intensity": null, "raman_active": false, "kinetic_energy": "Tb 69%, Se 27%"}, {"frequency_cm-1": 128, "symmetry": "E1g", "relative_intensity": null, "raman_active": true, "kinetic_energy": "Se 60%, Tb 40%"}, {"frequency_cm-1": 132, "symmetry": "E2g", "relative_intensity": null, "raman_active": true, "kinetic_energy": "Se 60%, Tb 39%"}, {"frequency_cm-1": 133, "symmetry": "Au (∥ c)", "relative_intensity": 28, "raman_active": false, "kinetic_energy": "Se 76%, Tb 24%"}, {"frequency_cm-1": 136, "symmetry": "Bg", "relative_intensity": null, "raman_active": false, "kinetic_energy": "Se 59%, Tb 41%"}, {"frequency_cm-1": 137, "symmetry": "E1u (⊥ c)", "relative_intensity": 19, "raman_active": false, "kinetic_energy": "Se 61%, Tb 33%"}, {"frequency_cm-1": 148, "symmetry": "E2g", "relative_intensity": null, "raman_active": true, "kinetic_energy": "Tb 55%, Se 40%"}, {"frequency_cm-1": 160, "symmetry": "Bu", "relative_intensity": null, "raman_active": false, "kinetic_energy": "Se 80%"}, {"frequency_cm-1": 161, "symmetry": "E1u (⊥ c)", "relative_intensity": 12, "raman_active": false, "kinetic_energy": "Tb 48%, Se 41%"}, {"frequency_cm-1": 161, "symmetry": "Ag", "relative_intensity": null, "raman_active": true, "kinetic_energy": "Se 80%, Tb 16%"}, {"frequency_cm-1": 164, "symmetry": "E1u (⊥ c)", "relative_intensity": 15, "raman_active": false, "kinetic_energy": "Tb 57%, Se 37%"}, {"frequency_cm-1": 167, "symmetry": "Ag", "relative_intensity": null, "raman_active": true, "kinetic_energy": "Se 72%, Tb 22%"}, {"frequency_cm-1": 171, "symmetry": "Bu", "relative_intensity": null, "raman_active": false, "kinetic_energy": "Se 74%, Tb 24%"}, {"frequency_cm-1": 179, "symmetry": "E2g", "relative_intensity": null, "raman_active": true, "kinetic_energy": "Tb 67%, Se 24%"}, {"frequency_cm-1": 180, "symmetry": "Ag", "relative_intensity": null, "raman_active": true, "kinetic_energy": "Tb 94%"}, {"frequency_cm-1": 181, "symmetry": "Bu", "relative_intensity": null, "raman_active": false, "kinetic_energy": "Tb 87%"}, {"frequency_cm-1": 192, "symmetry": "E2g", "relative_intensity": null, "raman_active": true, "kinetic_energy": "Tb 59%, Se 22%, F 18%"}, {"frequency_cm-1": 205, "symmetry": "Bu", "relative_intensity": null, "raman_active": false, "kinetic_energy": "F 92%"}, {"frequency_cm-1": 223, "symmetry": "E2g", "relative_intensity": null, "raman_active": true, "kinetic_energy": "F 84%"}, {"frequency_cm-1": 230, "symmetry": "Au (∥ c)", "relative_intensity": 43, "raman_active": false, "kinetic_energy": "F 86%", "motion": "stretches Tb–F"}, {"frequency_cm-1": 233, "symmetry": "E1g", "relative_intensity": null, "raman_active": true, "kinetic_energy": "F 89%", "motion": "stretches Tb–F"}, {"frequency_cm-1": 239, "symmetry": "E2u", "relative_intensity": null, "raman_active": false, "kinetic_energy": "F 94%", "motion": "stretches Tb–F"}, {"frequency_cm-1": 243, "symmetry": "Bu", "relative_intensity": null, "raman_active": false, "kinetic_energy": "F 82%", "motion": "stretches Tb–F"}, {"frequency_cm-1": 243, "symmetry": "Bg", "relative_intensity": null, "raman_active": false, "kinetic_energy": "F 98%", "motion": "stretches Tb–F"}, {"frequency_cm-1": 244, "symmetry": "Ag", "relative_intensity": null, "raman_active": true, "kinetic_energy": "F 89%", "motion": "stretches Tb–F"}, {"frequency_cm-1": 247, "symmetry": "E1u (⊥ c)", "relative_intensity": 94, "raman_active": false, "kinetic_energy": "F 81%", "motion": "stretches Tb–F"}, {"frequency_cm-1": 264, "symmetry": "E1u (⊥ c)", "relative_intensity": 1, "raman_active": false, "kinetic_energy": "F 85%", "motion": "stretches Tb–F"}, {"frequency_cm-1": 272, "symmetry": "E2g", "relative_intensity": null, "raman_active": true, "kinetic_energy": "F 79%", "motion": "stretches Tb–F"}, {"frequency_cm-1": 307, "symmetry": "Ag", "relative_intensity": null, "raman_active": true, "kinetic_energy": "F 88%"}, {"frequency_cm-1": 308, "symmetry": "Bu", "relative_intensity": null, "raman_active": false, "kinetic_energy": "F 79%", "motion": "stretches Tb–F"}, {"frequency_cm-1": 318, "symmetry": "E1u (⊥ c)", "relative_intensity": 16, "raman_active": false, "kinetic_energy": "F 92%", "motion": "stretches Tb–F"}, {"frequency_cm-1": 329, "symmetry": "Ag", "relative_intensity": null, "raman_active": true, "kinetic_energy": "F 98%", "motion": "stretches Tb–F"}, {"frequency_cm-1": 335, "symmetry": "E2g", "relative_intensity": null, "raman_active": true, "kinetic_energy": "F 87%", "motion": "stretches Tb–F"}, {"frequency_cm-1": 338, "symmetry": "Au (∥ c)", "relative_intensity": 36, "raman_active": false, "kinetic_energy": "F 77%, O 20%", "motion": "stretches Tb–F"}, {"frequency_cm-1": 344, "symmetry": "E2u", "relative_intensity": null, "raman_active": false, "kinetic_energy": "F 81%, O 16%", "motion": "stretches Tb–F"}, {"frequency_cm-1": 348, "symmetry": "E1g", "relative_intensity": null, "raman_active": true, "kinetic_energy": "F 91%", "motion": "stretches Tb–F"}, {"frequency_cm-1": 352, "symmetry": "Bg", "relative_intensity": null, "raman_active": false, "kinetic_energy": "F 93%", "motion": "stretches Tb–F"}, {"frequency_cm-1": 353, "symmetry": "Ag", "relative_intensity": null, "raman_active": true, "kinetic_energy": "F 83%", "motion": "stretches Tb–F"}, {"frequency_cm-1": 369, "symmetry": "E1u (⊥ c)", "relative_intensity": 3, "raman_active": false, "kinetic_energy": "F 92%", "motion": "stretches Tb–F"}, {"frequency_cm-1": 387, "symmetry": "E2g", "relative_intensity": null, "raman_active": true, "kinetic_energy": "F 78%, O 21%", "motion": "stretches Tb–F"}, {"frequency_cm-1": 396, "symmetry": "Bu", "relative_intensity": null, "raman_active": false, "kinetic_energy": "F 92%", "motion": "stretches Tb–F"}, {"frequency_cm-1": 414, "symmetry": "E2u", "relative_intensity": null, "raman_active": false, "kinetic_energy": "O 77%, F 20%", "motion": "stretches Tb–O"}, {"frequency_cm-1": 416, "symmetry": "Au (∥ c)", "relative_intensity": 38, "raman_active": false, "kinetic_energy": "O 75%, F 23%", "motion": "stretches Tb–O"}, {"frequency_cm-1": 418, "symmetry": "Ag", "relative_intensity": null, "raman_active": true, "kinetic_energy": "O 88%", "motion": "stretches Tb–O"}, {"frequency_cm-1": 427, "symmetry": "E2g", "relative_intensity": null, "raman_active": true, "kinetic_energy": "O 76%, F 21%", "motion": "stretches Tb–O"}, {"frequency_cm-1": 450, "symmetry": "E1u (⊥ c)", "relative_intensity": 100, "raman_active": false, "kinetic_energy": "O 85%", "motion": "stretches Tb–O"}, {"frequency_cm-1": 450, "symmetry": "Bu", "relative_intensity": null, "raman_active": false, "kinetic_energy": "O 77%, F 20%", "motion": "stretches Tb–O"}, {"frequency_cm-1": 452, "symmetry": "E1g", "relative_intensity": null, "raman_active": true, "kinetic_energy": "O 91%", "motion": "stretches Tb–O"}, {"frequency_cm-1": 453, "symmetry": "Bg", "relative_intensity": null, "raman_active": false, "kinetic_energy": "O 92%", "motion": "stretches Tb–O"}, {"frequency_cm-1": 489, "symmetry": "E1u (⊥ c)", "relative_intensity": 20, "raman_active": false, "kinetic_energy": "O 87%", "motion": "stretches Tb–O"}, {"frequency_cm-1": 502, "symmetry": "E2g", "relative_intensity": null, "raman_active": true, "kinetic_energy": "O 94%", "motion": "stretches Tb–O"}, {"frequency_cm-1": 507, "symmetry": "Ag", "relative_intensity": null, "raman_active": true, "kinetic_energy": "O 96%", "motion": "stretches Tb–O"}, {"frequency_cm-1": 546, "symmetry": "Bu", "relative_intensity": null, "raman_active": false, "kinetic_energy": "O 85%", "motion": "stretches Tb–O"}]}, "structure": {"cell": {"a": 13.37, "c": 3.74}, "sites": [["Tb", "6h", 0.0553, 0.2887, 0.25], ["Tb", "6h", 0.1171, 0.603, 0.25], ["O", "6h", 0.4267, 0.0144, 0.25], ["Se", "6h", 0.487, 0.2811, 0.25], ["F", "6h", 0.0664, 0.7521, 0.25], ["F", "6h", 0.2076, 0.1062, 0.25]], "relaxed_in": "r²SCAN", "starting_structure": "a calculated one from the Materials Project"}, "ground_state": {"method": "r²SCAN", "program": "our DFT code", "energy_above_hull_meV_per_atom": 0, "magnetic_order_without_4f_moments": "none"}, "notes_on_the_results": {"notes": ["The second strongest line, at 247 cm⁻¹, is 94% as strong as the strongest, so a small error could make them change places.", "The Born charges, as means over directions and each element's atoms, are 3.88 for Tb, −2.70 for O, −2.03 for Se and −1.52 for F. A line's dipole needn't follow from the mean Born charges, since their principal values run from 2.84 to 4.71 for Tb, from −3.40 to −1.92 for O, from −2.70 to −1.39 for Se and from −2.14 to −1.00 for F."]}, "run_times": {"this_property": ["Our DFT code, r²SCAN DFPT Γ-point phonons, permittivity and Born charges with their ground state (36 atoms, 24 k-points, 160-point k-mesh for the field's response in a reduced basis): 5.3 min on one H100 GPU."]}}